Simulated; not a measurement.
{"formula": "Rh3SnB", "space_group": "P4/mbm", "property": "Mössbauer parameters", "of": {"nucleus": "119Sn"}, "method": {"name": "r²SCAN", "program": "dft", "known_error": "In our tests its isomer shifts missed 27 measured ones by 0.12 mm/s on average, and its splittings were typically a quarter off, and too large for tin(II)."}, "notes": ["The parameters are for atoms at rest. Velocities are for the γ ray of 23.87 keV. The splitting has the sign of eQVzz, for the excited level's tabulated quadrupole moment Q of −132 mb (Stone, IAEA, INDC(NDS)-0833, 2021).", "The isomer shift is against CaSnO₃ or SnO₂, from the density at the nucleus by a straight line that is fitted to the measured shifts of 27 sites. How well it ranks similar crystals hasn't been tested.", "Spin–orbit coupling is left out, which can move the gradients at and beside Sn. In our tests it moved some heavy elements' by next to nothing, and Bi's in Bi₂Se₃ by over half."], "structure": {"cell": {"a": 5.722, "c": 4.249}, "sites": [["Rh", "2a", 0, 0, 0], ["Rh", "4h", 0.1914, 0.6914, 0.5], ["Sn", "2d", 0, 0.5, 0], ["B", "2b", 0, 0, 0.5]], "relaxed_in": "r²SCAN", "starting_structure": "a calculated one from the Open Quantum Materials Database"}, "values": {"sites": {"Sn": {"isomer_shift_mm_per_s": 1.49, "quadrupole_splitting_mm_per_s": -1.67, "Vzz_1e21_V_per_m2": 20.1, "asymmetry": 0.16, "Vzz_axis": "at right angles to c"}}}, "ground_state": {"method": "r²SCAN", "program": "dft", "energy_above_hull_meV_per_atom": 0, "magnetic_order": "none"}, "notes_on_the_results": {"notes": ["By Löwdin's projections, Sn's valence shell holds 1.31 s and 2.49 p electrons, of which the p orbital along the axis of Vzz holds 0.75 electrons, and the two across it 0.87 each on average. These counts move charge from anions to cations, so they compare only between sites with like neighbours, and to about 0.03 electron. In our tests an imbalance of under 0.2 electron followed the gradient poorly. In a few test crystals an s electron was worth about +3.6 mm/s of shift, and a p electron −0.4."]}, "run_times": {"this_property": ["r²SCAN single point with electric field gradients (10 atoms, 2,744 k-points): 17 s on 16 vCPUs (AMD EPYC).", "r²SCAN single point with electric field gradients (10 atoms, 1,280 k-points): 27 s on 4 vCPUs (AMD EPYC).", "r²SCAN single point (10 atoms, 576 k-points): 30 s on 4 vCPUs (AMD EPYC).", "Together these used 8.3 vCPU-minutes."]}}